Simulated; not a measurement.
{"formula": "BaAl2O4", "space_group": "P6_322", "property": "relaxed structure and formation energy", "method": {"name": "r²SCAN", "program": "dft", "known_error": "On oxides and halides in our tests, it missed measured formation enthalpies by 0.07 eV per atom and volumes by 1% on average. Its competing phases and elements may have used one too. Put on one zero, their energies agreed within 0.13 meV per atom in nine of ten, but about one magnetic run in fifty ended in another state."}, "notes": ["The hull is built from a list of measured and predicted phases of these elements, in the same method. Most of those were relaxed by a learned potential and then loosely by DFT, which in a few left the potential's cell as it was.", "A label such as O1 counts that element's sites, in the structure's order.", "The formation energy is relative to bcc Ba, fcc Al and O₂ molecules.", "The gap in r²SCAN is typically 20 to 30% too narrow, by our tests."], "caution": "Some of these results are doubtful; see the notes after them.", "values": {"formation_energy_eV_per_atom": -3.323, "energy_above_hull_meV_per_atom": 0, "cohesive_energy_eV_per_atom": 6.26, "band_gap_eV": 4.54, "gap_is_direct": false, "least_direct_gap_eV": 4.7, "density_g_per_cm3": 4.06, "volume_Å3_per_atom": 14.9, "magnetic_order": "none", "dimensions_of_bonding": 3, "is_polar": false, "nearest_neighbours_Å": {"Al–O": 1.74, "Ba–O": 2.89}, "neighbours": {"Ba": "9 O (6 at 2.89 and 3 at 3.00 Å)", "Al": "4 O (1 at 1.74 and 3 at 1.75 Å) [AlO₄ tetrahedron, angles 106 to 113°]", "O1": "2 Al at 1.74 Å (180° apart) and 3 Ba at 3.00 Å", "O2": "2 Al at 1.75 Å (128° apart) and 2 Ba at 2.89 Å"}, "shortest_distances_of_other_pairs_Å": {"Al–Al": 3.15, "Ba–Al": 3.47}, "lowest_mixture_of_other_formulas": [{"formula": "Ba2Al6O11", "space_group": "Pnnm", "share_of_atoms": 0.543, "formation_energy_eV_per_atom": -3.328, "structure_is_by_analogy": true}, {"formula": "Ba3Al4O9", "space_group": "P-1", "share_of_atoms": 0.457, "formation_energy_eV_per_atom": -3.273, "structure_is_by_analogy": true}], "energy_above_that_mixture_meV_per_atom": -20}, "measured": ["The measured melting point is 2103 K (quoted by Kracek, U.S. Geological Survey Bulletin 1144-D, 1963).", "Measured on BaAl2O4 (P63): band gap 5.8 eV (approximate).", "Measured on BaAl2O4 (P63): density 3.99 g/cm³.", "Measured on BaAl2O4 (P63): formation enthalpy -557.88 kcal/mol, or -3.456 eV/atom (298 K).", "Measured on BaAl2O4 (P63): formation enthalpy -557.88 kcal/mol (298 K).", "Measured on BaAl2O4 (P63): formation enthalpy -2327.6 kJ/mol (298 K).", "Measured on BaAl2O4 (P63): optical gap 6.5 eV (roughly, at 10 K, by ultraviolet excitation spectroscopy, on a powder).", "Measured: volume 14.82 Å³/atom (diffraction).", "Measured: volume 14.88 Å³/atom (diffraction)."], "structure": {"cell": {"a": 5.204, "c": 8.895}, "sites": [["Ba", "2b", 0, 0, 0.25], ["Al", "4f", "1/3", "2/3", 0.0541], ["O", "2c", "1/3", "2/3", 0.25], ["O", "6g", 0.6464, 0, 0]], "relaxed_in": "r²SCAN", "before_relaxation": {"source": "a calculated one from the Materials Project", "space_group": "C2", "cell": {"a": 9.11, "b": 5.289, "c": 8.97, "beta": 90.65}, "sites": [["Ba", "4c", 0.0004, 0, 0.2498], ["Al", "4c", 0.1675, 0.4921, 0.0543], ["Al", "4c", 0.1677, 0.4942, 0.4457], ["O", "2a", 0, 0.6378, 0], ["O", "2b", 0, 0.3562, 0.5], ["O", "4c", 0.1721, 0.4695, 0.2504], ["O", "4c", 0.1777, 0.1763, 0.991], ["O", "4c", 0.1789, 0.8203, 0.4873]]}}, "notes_on_the_results": {"notes": ["A learned potential took the relaxation's first steps, and DFT finished it. Its relaxation looked for no distortion of lower symmetry, except any that an order of spins or orbitals brings. A separate calculation of its harmonic phonons, in the same method, gave an imaginary mode. That may mean that the crystal would distort at 0 K. These values are for the structure as given.", "The crystal's relaxation began in space group C2 with 14 atoms in the primitive cell, and ended within 0.03 Å of the higher symmetry of space group P6_322.", "Through its 9 O, Ba shares faces with 2 Ba, edges with 6 Al, and corners with 6 Ba and 6 Al. Through its 4 O, Al shares edges with 3 Ba, and corners with 3 Ba and 4 Al (Al–O–Al 128 to 180°).", "Another structure of this formula, a measured one (COD 2002225) in space group P6_3, lies 4 meV per atom below the crystal, which counts as a tie, and has nearly the same volume.", "The relaxed crystal is itself among the listed phases, one from the Materials Project, and the Materials Project or the COD lists a sample in that entry's space group, which needn't be the relaxed crystal's.", "No moments survive from a start with parallel spins.", "The band gap is indirect, from a point near k = (0.35, 0.3, 0) to Γ. The least direct gap lies at a point near k = (0, 0, 0.08). Here k is in the reciprocal axes of the conventional cell."]}, "run_times": {"relaxation_and_ground_state": ["The learned potential PET-MAD, first guess at the structure, which DFT may not use (14 atoms): 12 s on 4 vCPUs (AMD EPYC).", "r²SCAN single point (14 atoms, 50 k-points, spin-polarised): 18 s on 4 vCPUs (AMD EPYC).", "r²SCAN relaxation, 2 runs (14 atoms): 13 s (50 k-points, 8 steps) and 13 s (180 k-points, 2 steps) on 16 vCPUs (AMD EPYC).", "r²SCAN single point with band energies (14 atoms, 50 k-points, bands at 79 k-points): 11 s on 16 vCPUs (AMD EPYC).", "r²SCAN single point with band energies, 2 runs (14 atoms, 50 k-points): 15 s (bands at 30 k-points) and 17 s (bands at 48 k-points) on 4 vCPUs (AMD EPYC).", "Together these used 14 vCPU-minutes."]}}